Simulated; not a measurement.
{"material": "amorphous Si₃₆H₃₅C₂₉ at 2.078 g/cm³", "nominal_atomic_percent": {"C": 29.0, "H": 35.0, "Si": 36.0}, "how_its_cells_were_made": "Learned potentials (NEPs) cooled 6 melts of about 132 atoms (starting temperature 3200 to 3700 K) at 7.1 to 32 K/ps, at the stated density. Of several coolings of each, the amorphous one of lowest energy was annealed by the learned potential PET-MAD. The amorphous ones were 6 from the NEP fitted to PBEsol. VASP, in r²SCAN+rVV10 without spin, then relaxed each glass's atoms at 0 K. Springs hindered gas molecules from forming while it was hot. The density is an input. So fast a quench leaves far more dangling bonds than a real film has, and the composition may really crystallise or unmix.", "cell": "Number 5 of 6. One cell's values scatter about the glass's.", "atoms_in_the_cell": {"C": 38, "H": 46, "Si": 47}, "structure": {"method": "A learned potential's quench, last relaxed in r²SCAN+rVV10 by our DFT code.", "cubic_cell_side_angstrom": 11.336, "positions_angstrom": {"C": [[10.39, 3.17, 8.26], [7.5, 2.15, 8.88], [10.56, 5.87, 1.38], [8.08, 10.72, 7.52], [9.18, 7.52, 6.99], [5.84, 0.36, 5.85], [5.75, 4.43, 9.35], [1.08, 5.7, 6.84], [5.45, 9.11, 8.05], [8.18, 4.93, 7.62], [6.65, 8.64, 5.43], [10.82, 10.21, 7.64], [3.74, 4.91, 5.34], [5.9, 3.14, 6.39], [10.65, 5.83, 9.51], [6.63, 2.52, 3.62], [10.75, 3.06, 0.04], [10.25, 4.86, 5.46], [9.23, 10.12, 5.11], [8.2, 1.45, 0.73], [4.03, 1.98, 7.98], [9.07, 7.58, 3.61], [0.3, 8.1, 5.22], [7.18, 5.57, 4.77], [1.51, 1.94, 9.34], [8.95, 3.62, 2.8], [3.55, 2.07, 4.47], [5.31, 6.2, 7.04], [1.47, 5.2, 3.96], [1.38, 2.77, 6.36], [9.97, 0.53, 9.82], [8.42, 4.25, 11.0], [2.74, 4.83, 8.57], [11.05, 0.22, 7.26], [2.15, 10.9, 5.5], [8.79, 2.12, 5.86], [7.37, 6.79, 9.45], [3.27, 7.99, 6.48]], "H": [[5.16, 10.87, 0.03], [5.76, 0.3, 8.65], [6.05, 2.7, 11.23], [1.39, 6.09, 11.12], [3.25, 9.45, 10.87], [3.81, 4.49, 11.23], [10.85, 0.55, 1.13], [4.18, 6.51, 10.09], [9.52, 6.66, 4.03], [6.49, 4.87, 2.23], [1.6, 4.56, 1.41], [3.17, 8.19, 9.31], [1.56, 0.75, 3.05], [0.63, 9.95, 10.08], [0.06, 8.02, 11.2], [7.75, 0.45, 0.66], [3.57, 7.28, 3.83], [6.11, 5.72, 0.41], [1.85, 4.11, 10.87], [2.97, 11.02, 6.23], [7.34, 9.39, 10.11], [6.35, 7.56, 2.93], [2.51, 8.87, 3.86], [8.82, 0.86, 3.24], [2.82, 10.24, 8.14], [10.92, 9.57, 2.93], [0.42, 8.03, 8.05], [1.89, 2.04, 0.79], [11.07, 2.65, 4.08], [5.38, 8.19, 10.67], [4.53, 9.72, 4.32], [1.61, 6.91, 1.99], [3.82, 2.22, 10.52], [7.38, 11.16, 10.17], [9.69, 9.04, 9.94], [3.84, 5.33, 2.57], [6.57, 10.58, 3.38], [7.95, 6.51, 1.38], [1.59, 7.2, 9.18], [4.81, 1.12, 2.19], [4.45, 3.45, 2.22], [8.5, 10.38, 4.33], [0.04, 0.93, 4.69], [3.62, 10.95, 3.11], [2.97, 0.03, 0.92], [9.35, 8.37, 0.98]], "Si": [[9.26, 0.27, 6.27], [10.05, 4.08, 9.91], [3.25, 1.22, 9.55], [6.95, 1.98, 5.39], [7.47, 2.64, 10.79], [3.19, 5.95, 6.88], [4.07, 5.05, 9.88], [0.86, 0.87, 5.92], [0.93, 5.6, 2.22], [8.22, 9.1, 6.42], [8.1, 1.96, 2.53], [8.69, 5.71, 6.05], [1.23, 2.81, 11.04], [7.23, 7.38, 4.12], [6.53, 5.63, 8.21], [6.96, 5.34, 10.6], [0.41, 6.11, 5.23], [3.24, 5.84, 3.82], [6.39, 8.39, 9.6], [9.69, 4.22, 1.15], [6.18, 10.79, 7.51], [8.63, 3.1, 7.63], [7.28, 4.32, 3.35], [2.45, 3.59, 4.95], [9.82, 3.33, 4.47], [5.88, 10.21, 4.66], [5.57, 4.9, 5.77], [10.59, 10.15, 9.53], [11.13, 1.5, 8.7], [1.11, 5.91, 8.63], [0.05, 4.06, 6.82], [9.0, 6.43, 8.57], [9.23, 7.13, 1.8], [2.72, 0.44, 3.93], [2.42, 3.05, 8.02], [10.31, 8.93, 4.14], [2.07, 8.93, 5.28], [5.78, 2.87, 8.29], [5.27, 7.95, 6.56], [8.2, 0.41, 9.11], [10.88, 8.38, 6.9], [9.99, 1.33, 0.18], [3.7, 10.84, 11.08], [4.55, 1.78, 6.14], [3.56, 8.94, 8.11], [4.85, 2.31, 3.07], [11.31, 6.55, 11.11]]}}, "density": {"method": "It's an input.", "g_per_cm3": 2.08}, "pressure": {"method": "The static pressure at that density, in r²SCAN+rVV10 by our DFT code.", "known_error": "It was within 1.5 GPa of VASP's in 19 films. It depends on the quench, and isn't a prediction of a deposited film's stress.", "gpa": -3.0}, "thermal_conductivity": {"method": "Calculated by the harmonic theory of Allen and Feldman, in r²SCAN+rVV10 without spin, by our plane-wave PAW DFT code. That relaxed the cell's atoms again at its volume, to 0.003 eV/Å, and found its force constants by perturbation theory, at 500 eV and the k-point (¼, ¼, ¼). They were interpolated to 4×4×4 wavevectors, with the long-ranged forces of the Born charges. A mode's diffusivity sums its couplings to the others by the heat flux, and we gave that sum's delta function a Gaussian's standard deviation of 1.7 meV, which is four spacings of the lower half of the modes. The modes have Bose–Einstein statistics, and the structure is frozen at every temperature. Anharmonicity, the long free paths of sound waves, any electrons' heat and a film's interfaces are left out.", "known_error": "It failed its check, and can read far too low. For 17 films of silicon nitride, silicon and carbon at room temperature, it gave a median 0.7 of the measured value, and 0.4 to 1.0 for eight in ten. It told them apart no better than one constant does. Hydrogenated silicon came out at a third of the measured value, and a bulk diamond-like carbon at under a tenth. Three carbon films read 0.8 to 1.5 at room temperature, and 0.4 to 0.9 at 100 K.", "cautions": ["Some of these results are doubtful; see the notes after them."], "at_300_k_w_per_m_k": 0.735, "along_x_y_and_z_at_300_k_w_per_m_k": [0.812, 0.802, 0.589], "by_temperature_w_per_m_k": {"100 K": 0.312, "150 K": 0.467, "200 K": 0.582, "250 K": 0.669, "300 K": 0.735, "400 K": 0.824, "500 K": 0.878, "600 K": 0.911}, "notes_on_the_results": {"cautions": ["In this cell, halving or doubling the Gaussian changes the value at 100 K by 12%."]}}, "dielectric_response": {"method": "Perturbation theory in r²SCAN+rVV10 by our DFT code, on a shifted 2×2×2 mesh, with the ions' part from the harmonic modes at Γ. One soft mode can dominate that part in a cell.", "known_error": "These weren't checked against measurements, and defect levels in a quenched cell's gap can inflate them. In 16 cells the electronic constant was a median 7% above that of a method in VASP, and the static one 11%.", "electronic_dielectric_constant": 5.24, "static_dielectric_constant": 7.79, "mean_born_charges_e": {"C": -2.22, "H": -0.43, "Si": 2.21}}, "run_times": ["r²SCAN+rVV10 relaxation, perturbation theory with a field and Allen–Feldman sums in our DFT code (131 atoms): 944 s on 16 vCPUs (AMD EPYC)."]}